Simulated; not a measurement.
{"formula": "Bi4V2O11", "space_group": "Cm", "property": "lattice thermal conductivity", "of": {"temperature_K": 300}, "method": {"name": "harmonic phonons by finite displacements in r²SCAN", "program": "Our DFT code for the forces and phonopy 4.13 for the interpolation, with our own scripts for the force constants and sums", "known_error": "In our tests of r²SCAN, 11 of 136 crystals with a measured structure had an imaginary mode, and in 7 crystals whose lowest mode was at 20i to 73i cm⁻¹, VASP's lay within 9 cm⁻¹ of it."}, "notes": ["Wavevectors q are in the reciprocal axes of the conventional cell.", "The vibrations are calculated without spin–orbit coupling, which can shift them with such heavy atoms.", "The remaining notes are on the crystal's structure and ground state.", "With spin–orbit coupling a gap in r²SCAN is usually too narrow, so it needn't be nearer the real one than the gap without."], "caution": "The crystal's structure or ground state is in some doubt; see the notes after the results.", "values": {"conductivity_W_per_m_K": null}, "structure": {"cell": {"a": 6.054, "b": 14.491, "c": 5.967, "beta": 101.22}, "sites": [["Bi", "4b", 0, 0.1653, 0], ["Bi", "4b", -0.0071, 0.3308, 0.5028], ["V", "2a", 0.4486, 0, 1.0067], ["V", "2a", 0.9811, 0, 0.5337], ["O", "2a", 0.0846, 0, 0.2999], ["O", "2a", 0.2053, 0, 0.7801], ["O", "2a", 0.6775, 0, 0.899], ["O", "4b", 0.2113, 0.2482, 0.8309], ["O", "4b", 0.1438, 0.234, 0.3171], ["O", "4b", 0.3372, 0.3993, 0.5449], ["O", "4b", 0.4376, 0.0995, 0.1566]], "relaxed_in": "r²SCAN", "starting_structure": "a calculated one from the Materials Project"}, "ground_state": {"method": "r²SCAN", "program": "our DFT code", "energy_above_hull_meV_per_atom": 39, "magnetic_order": "none"}, "notes_on_the_results": {"notes": ["No conductivity was calculated, since the Boltzmann equation needs every phonon to be real.", "There are imaginary modes at 5 of the 6 wavevectors that were calculated. The lowest calculated mode is 25i cm⁻¹ at q = (1/2, 1/2, 0). It has 85% of its kinetic energy on O and 11% on Bi. O moves furthest. So the crystal would probably distort at 0 K, unless zero-point motion prevents it. Heat can make such a structure stable, which harmonic phonons can't show. The interpolation between the waves goes down to 49i cm⁻¹, which may be its own error.", "The remaining notes are on the crystal's structure and ground state.", "The crystal's relaxation moved far from the starting structure.", "Such an estimate is often off by about 10 meV per atom. The estimate rests on a structure that a learned potential relaxed, and DFT didn't.", "Another structure of this formula, one from the Materials Project in space group P2_1/c, lies 34 meV per atom below the crystal.", "Without spin–orbit coupling, a wide gap in r²SCAN of an oxide of Bi is typically within about 10% of the measured edge of absorption."]}, "run_times": {"this_property": ["Our DFT code, r²SCAN single point (17 atoms, 80 k-points): 34 s on 4 vCPUs (AMD EPYC).", "Our DFT code, r²SCAN single point, 242 runs: from 9 s (17 atoms, 80 k-points) to 36 s (34 atoms, 40 k-points) on 16 vCPUs, summing to 90 min.", "Our DFT code, r²SCAN DFPT permittivity and Born charges with their ground state (17 atoms, 60 k-points, further k-points of its own for the field's response): 19 s on 16 vCPUs (AMD EPYC).", "phonopy, phonon spectrum and thermal properties from given force constants (17 atoms): 7 s on 4 vCPUs (AMD EPYC).", "phonopy, phonon density of states from given force constants (17 atoms): 4 s on 4 vCPUs (AMD EPYC).", "Together these used 24 vCPU-hours."]}}